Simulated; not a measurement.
{"formula": "CsNaAl2Br8", "space_group": "R-3", "property": "effective masses", "method": {"name": "r²SCAN+rVV10 without spin–orbit coupling or phonons, as the bare bands' conductivity masses, averaged over each edge's carriers at 300 K", "program": "The DFT code and BoltzTraP2 26.3.1", "known_error": "We have no test on bands as narrow as its holes', whose masses depend strongly on the functional, and whose real carriers often hop as small polarons, while in our tests the electrons' masses of 12 semiconductors were 8% off HSE06's."}, "notes": ["A carrier's mass is the harmonic mean over directions.", "The distance to the next band is the least at one k-point, among the states within 0.1 eV of the edge.", "Coordinates of k are in the reciprocal axes of the conventional cell.", "The remaining notes are on the crystal's structure and ground state.", "The gap of a halide in r²SCAN+rVV10 is typically 25 to 35% too narrow, by our tests."], "caution": "Some of these results are doubtful; see the notes after them.", "structure": {"cell": {"a": 6.786, "c": 29.089}, "sites": [["Cs", "3a", 0, 0, 0], ["Na", "3b", 0, 0, 0.5], ["Al", "6c", 0, 0, 0.251], ["Br", "6c", 0, 0, 0.3303], ["Br", "18f", 0.0005, 0.3535, 0.4408]], "relaxed_in": "r²SCAN+rVV10", "starting_structure": "a calculated one from the Alexandria database"}, "values": {"electron_mass_mₑ": 0.38, "electron_masses_by_direction_mₑ": {"in the ab plane": 0.36, "along c": 0.42}, "electron_density_of_states_mass_mₑ": 0.37, "effective_density_of_conduction_states_at_300_K_per_cm3": 5.6e+18, "conduction_bottom_at": "Γ", "distance_to_the_next_conduction_band_eV": 1.0, "hole_mass_mₑ": 8.5, "hole_masses_by_direction_mₑ": {"in the ab plane": 9.5, "along c": 7.0}, "hole_density_of_states_mass_mₑ": 17, "effective_density_of_valence_states_at_300_K_per_cm3": 1.8e+21, "valence_top_at": "near k = (0.2, 0.36, 1.01)", "distance_to_the_next_valence_band_eV": 0.0}, "ground_state": {"method": "r²SCAN+rVV10", "program": "dft", "energy_above_hull_meV_per_atom": 0, "magnetic_order": "none"}, "notes_on_the_results": {"notes": ["With spin–orbit coupling the valence top is at Γ, so the holes' masses may differ from these."]}, "run_times": {"this_property": ["r²SCAN+rVV10 single point with band energies, 5 runs (12 atoms, 32 k-points): from 9 s (bands at 320 k-points) to 14 s (bands at 266 k-points) on 16 vCPUs, summing to 55 s.", "r²SCAN+rVV10 single point with band energies, 2 runs (12 atoms, 32 k-points): 7 s (bands at 1 k-point) and 13 s (bands at 8 k-points) on 4 vCPUs.", "BoltzTraP2, band interpolation and Boltzmann transport (12 atoms, 8 bands, 540 irreducible k-points): 29 s on 4 vCPUs (Intel Xeon).", "Together these used 18 vCPU-minutes."]}}